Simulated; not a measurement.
{"material": "P2₁/m Nb₂Se₃(10-1) on P-62m Pd₂Si(10-10)", "family": "joints between two conductors", "design": {"substrate": "Pd2Si", "film": "Nb2Se3", "fit": 1}, "method": "One abrupt interface between two stoichiometric slabs in vacuum, at 0 K, with the film strained to the substrate. Indices are on the axes of each space group's standard setting. Each crystal was relaxed beforehand in r²SCAN+rVV10 in VASP. The learned potential PET-MAD ranked its faces and endings, and with D3 chose the arrangement, and but for magnetic metals and some other magnets set the film's thinning and inner displacements and each slab's far face, which DFT holds as they are. r²SCAN+rVV10 in our DFT code (PAW, 480 eV, dipole correction) relaxed up to 6 Å on each side of the interface, and the same atoms of each slab alone, for up to three pairs of endings. The values are those of the pair whose joined cell has the lowest energy in that DFT, once their unlike far faces are allowed for. The joined cells have the same atoms, and what one far face costs more than another is taken from single points of the same method, on slabs as wide as one repeat of the ending, which have those far faces, as the potential relaxed them, under the same top.", "check_against_measurements": {"summary": "The works were compared with published values for 30 pairs. The 6 pairs of solid elements, whose values rest on estimated surface energies, were 0.27 J/m² off (root mean square), but the 24 of a metal on a carbide, nitride or boride, mostly measured as liquid drops and then raised by 28% (the median by which the solid metals' calculated surface energies exceed their liquids' measured surface tensions), were 1.3 J/m² too high on average, and their differences hardly beat predicting none (1.15 against 1.26 J/m²). The work functions of 41 faces, nearly all of elements, were 0.31 eV off, and 0.11 eV too low on average. Works between other compounds, and the distance, are unchecked. About a fifth of the library was added after this comparison: most of its magnets, ordered alloys and semimetals, every crystal of over 24 atoms, and those with Pr, Nd or a noble gas.", "properties": {"work of separation": {"bar": "missed, with an error in a change of 1.18 J/m², against a bar of 0.45 and 1.44 for predicting no change", "least_change_taken_as_resolved": "1.45 J/m²"}, "contact potential": {"bar": "missed, with an error in a change of 0.41 eV, against a bar of 0.30 and 0.82 for predicting no change", "least_change_taken_as_resolved": "0.45 eV"}}}, "warnings": ["Nothing tests how far the two crystals would react in time, or whether this interface could be grown. Other faces, endings or oxygen contents can give very different values."], "caution": "Some of these results are doubtful; see the notes after them.", "substrate": {"formula": "Pd2Si", "space_group": "P-62m", "lattice_lengths_A": [6.466, 6.466, 3.492], "face": "(10-10)", "cells_in_the_ending": 1, "outer_planes_before_relaxing": "Pd₂Si, Pd at 1.5 Å, Si at 1.9 Å, Pd at 2.2 Å", "on_the_relaxed_bare_face": "each element's outermost atom lies at a depth of 0.0 Å for Pd and 0.1 Å for Si", "bare_work_function_eV": 4.69}, "film": {"formula": "Nb2Se3", "space_group": "P2_1/m", "lattice_lengths_A": [6.554, 3.453, 9.237], "face": "(10-1)", "cells_in_the_ending": 1, "outer_planes_before_relaxing": "Se₂, NbSe at 0.6 Å, Nb₂ at 1.8 Å, NbSe at 3.1 Å", "on_the_relaxed_bare_face": "each element's outermost atom lies at a depth of 0.0 Å for Se and 0.9 Å for Nb", "note": "The lattice lengths are the unstrained crystal's, and the bare levels the strained film's.", "bare_work_function_eV": 4.85}, "fit": "2 cells of Nb₂Se₃(10-1) on 3 of Pd₂Si(10-10), with [010] along [0001], in 67.7 Å² and 121 atoms; the film is strained by +1.1% and −2.7% in the plane and +0.7% along its normal", "values": {"work_of_separation_J_per_m2": 0.96, "shortest_distance_across_A": 2.48, "contact_potential_eV": 0.16}, "standard_errors": {"work_of_separation_J_per_m2": 0.02, "contact_potential_eV": 0.03, "shortest_distance_across_A": 0.02}, "definitions": {"work_of_separation_J_per_m2": "The energy to part the interface into two relaxed slabs, with the film still strained.", "shortest_distance_across_A": "The shortest distance between an atom of the substrate and one of the film.", "contact_potential_eV": "The film's work function less the substrate's, on the bare faces that join.", "standard_errors": "Rough allowances for tied endings, a field in a slab, charge in r²SCAN's bands or a semimetal's gap on the k-mesh. They aren't statistical, and leave out the method's own error."}, "search": ["the learned potential PET-MAD, with D3's dispersion, relaxed 48 placings of 3 pairs of endings, and has a work of separation of 1.24 J/m² for this one", "Pd₂Si ends, before relaxing and in one cell of its face, in Pd₂Si, Pd at 1.5 Å, Si at 1.9 Å, Pd at 2.2 Å", "Nb₂Se₃ ends, before relaxing and in one cell of its face, in Se₂, NbSe at 0.6 Å, Nb₂ at 1.8 Å, NbSe at 3.1 Å"], "other_endings": null, "bonding": "shortest distance across 2.48 Å (Se–Pd, the film's atom first); contacts within 1.17 times their covalent radii and 0.7 Å of both atoms' shortest: Se–Pd 7.4 per nm² at 2.48–2.99 Å, Se–Si 1.5 per nm² at 2.53 Å, Nb–Si 1.5 per nm² at 2.95 Å, Nb–Pd 1.5 per nm² at 3.45 Å", "structure": {"cell_A": [[3.492, 0.0, 0.0], [0.0, 19.397, 0.0], [0.0, 0.0, 40.32]], "symbols": "Pd Si Pd Pd Si Pd Pd Pd Si Pd Si Pd Pd Si Pd Pd Pd Si Pd Si Pd Pd Si Pd Pd Pd Si Pd Si Pd Pd Si Pd Pd Pd Si Pd Si Pd Pd Si Pd Pd Pd Si Pd Si Pd Pd Si Pd Pd Pd Si Pd Si Pd Pd Si Pd Pd Pd Si Pd Si Pd Pd Si Pd Pd Pd Si Pd Si Pd Pd Si Pd Pd Pd Si Se Se Se Nb Nb Nb Nb Se Se Se Se Se Se Nb Nb Nb Nb Se Se Se Se Se Se Nb Nb Nb Nb Se Se Se Se Se Se Nb Nb Nb Nb Se Se Se", "substrate_atoms": 81, "positions_from_the_learned_potential_A": [[1.74, 4.07, 6.67], [1.75, 19.38, 7.09], [3.49, 1.79, 7.34], [3.49, 5.28, 8.51], [1.75, 3.24, 8.81], [1.74, 0.9, 9.33], [3.49, 2.58, 10.78], [1.75, 4.75, 10.7], [3.49, 19.39, 10.76], [1.75, 0.86, 12.2], [1.75, 3.23, 12.59], [0.0, 5.19, 12.92], [0.0, 1.96, 14.12], [1.75, 6.47, 14.45], [1.75, 4.09, 14.84], [0.0, 5.78, 16.32], [1.75, 1.52, 16.32], [0.0, 3.23, 16.32], [1.75, 4.05, 17.81], [1.76, 0.01, 18.2], [0.0, 1.9, 18.53], [0.0, 5.22, 19.67], [1.74, 3.29, 20.1], [1.75, 0.85, 20.48], [0.0, 2.68, 21.64], [1.75, 5.0, 21.94], [0.0, 0.06, 21.97], [1.74, 10.54, 6.67], [1.75, 6.45, 7.09], [3.49, 8.26, 7.34], [3.49, 11.74, 8.51], [1.75, 9.71, 8.81], [1.74, 7.37, 9.33], [3.49, 9.05, 10.78], [1.75, 11.22, 10.7], [3.49, 6.46, 10.76], [1.75, 7.32, 12.2], [1.75, 9.7, 12.59], [0.0, 11.66, 12.92], [0.0, 8.43, 14.12], [1.75, 12.93, 14.45], [1.75, 10.55, 14.84], [0.0, 12.24, 16.32], [1.75, 7.99, 16.32], [0.0, 9.7, 16.32], [1.75, 10.55, 17.77], [1.76, 6.44, 18.14], [0.0, 8.43, 18.49], [0.0, 11.66, 19.64], [1.74, 9.74, 20.02], [1.75, 7.36, 20.36], [3.49, 9.11, 21.66], [1.74, 11.36, 21.86], [3.49, 6.68, 21.81], [1.74, 17.0, 6.67], [1.75, 12.91, 7.09], [3.49, 14.73, 7.34], [3.49, 18.21, 8.51], [1.75, 16.18, 8.81], [1.74, 13.83, 9.33], [3.49, 15.51, 10.78], [1.75, 17.68, 10.7], [3.49, 12.92, 10.76], [1.75, 13.79, 12.2], [1.75, 16.16, 12.59], [0.0, 18.12, 12.92], [0.0, 14.89, 14.12], [1.75, 19.4, 14.45], [1.75, 17.02, 14.84], [0.0, 18.71, 16.32], [1.75, 14.45, 16.32], [0.0, 16.16, 16.32], [1.75, 17.03, 17.81], [1.75, 12.93, 18.14], [0.0, 14.87, 18.49], [0.0, 18.13, 19.78], [1.74, 16.25, 20.07], [1.75, 13.8, 20.39], [3.49, 15.58, 21.55], [1.75, 17.77, 22.12], [3.49, 13.0, 21.79], [0.0, 3.31, 33.54], [1.75, 0.13, 33.65], [0.0, 16.63, 33.18], [1.75, 14.82, 32.7], [1.75, 1.98, 31.92], [0.0, 19.0, 31.81], [0.01, 15.89, 30.65], [1.75, 14.03, 30.34], [0.0, 1.48, 30.13], [1.75, 17.83, 29.95], [0.01, 15.76, 27.68], [1.75, 2.96, 27.66], [0.0, 0.1, 27.19], [1.75, 17.69, 26.92], [1.75, 14.51, 25.86], [0.0, 2.46, 25.89], [3.49, 18.73, 24.72], [1.75, 16.82, 24.5], [0.0, 13.97, 24.06], [1.75, 1.31, 24.23], [0.0, 13.01, 33.54], [1.75, 9.83, 33.65], [0.0, 6.93, 33.18], [1.75, 5.13, 32.7], [1.75, 11.68, 31.92], [0.0, 9.3, 31.81], [0.01, 6.19, 30.65], [1.75, 4.33, 30.34], [0.0, 11.18, 30.13], [1.75, 8.13, 29.95], [0.0, 6.03, 27.72], [1.75, 12.68, 27.63], [0.0, 9.83, 27.29], [1.75, 8.0, 27.02], [1.75, 4.82, 25.93], [0.0, 12.17, 25.87], [3.49, 8.96, 24.89], [1.74, 7.13, 24.59], [3.49, 4.23, 24.09], [1.75, 10.86, 24.25]], "relaxed_positions_A": [[1.74, 4.07, 6.67], [1.75, 19.38, 7.09], [3.49, 1.79, 7.34], [3.49, 5.28, 8.51], [1.75, 3.24, 8.81], [1.74, 0.9, 9.33], [3.49, 2.58, 10.78], [1.75, 4.75, 10.7], [3.49, 19.39, 10.76], [1.75, 0.86, 12.2], [1.75, 3.23, 12.59], [0.0, 5.19, 12.92], [0.0, 1.96, 14.12], [1.75, 6.47, 14.45], [1.75, 4.09, 14.84], [0.0, 5.78, 16.32], [1.75, 1.52, 16.32], [0.0, 3.23, 16.32], [1.75, 4.06, 17.82], [1.75, -0.0, 18.19], [-0.0, 1.9, 18.52], [-0.0, 5.22, 19.71], [1.75, 3.3, 20.1], [1.75, 0.84, 20.48], [-0.0, 2.68, 21.62], [1.75, 5.0, 21.99], [-0.0, 0.11, 21.97], [1.74, 10.54, 6.67], [1.75, 6.45, 7.09], [3.49, 8.26, 7.34], [3.49, 11.74, 8.51], [1.75, 9.71, 8.81], [1.74, 7.37, 9.33], [3.49, 9.05, 10.78], [1.75, 11.22, 10.7], [3.49, 6.46, 10.76], [1.75, 7.32, 12.2], [1.75, 9.7, 12.59], [0.0, 11.66, 12.92], [0.0, 8.43, 14.12], [1.75, 12.93, 14.45], [1.75, 10.55, 14.84], [0.0, 12.24, 16.32], [1.75, 7.99, 16.32], [0.0, 9.7, 16.32], [1.75, 10.55, 17.77], [1.75, 6.44, 18.15], [-0.0, 8.42, 18.49], [0.0, 11.65, 19.68], [1.75, 9.78, 20.03], [1.75, 7.35, 20.37], [3.49, 9.14, 21.59], [1.75, 11.39, 21.93], [3.49, 6.69, 21.81], [1.74, 17.0, 6.67], [1.75, 12.91, 7.09], [3.49, 14.73, 7.34], [3.49, 18.21, 8.51], [1.75, 16.18, 8.81], [1.74, 13.83, 9.33], [3.49, 15.51, 10.78], [1.75, 17.68, 10.7], [3.49, 12.92, 10.76], [1.75, 13.79, 12.2], [1.75, 16.16, 12.59], [0.0, 18.12, 12.92], [0.0, 14.89, 14.12], [1.75, 19.4, 14.45], [1.75, 17.02, 14.84], [0.0, 18.71, 16.32], [1.75, 14.45, 16.32], [0.0, 16.16, 16.32], [1.75, 17.03, 17.82], [1.75, 12.92, 18.15], [-0.0, 14.89, 18.49], [-0.0, 18.13, 19.78], [1.75, 16.26, 20.08], [1.75, 13.8, 20.38], [3.49, 15.6, 21.56], [1.75, 17.8, 22.11], [3.49, 13.06, 21.81], [0.0, 3.29, 33.7], [1.75, 0.11, 33.81], [-0.0, 16.6, 33.34], [1.74, 14.8, 32.86], [1.74, 1.96, 32.08], [0.0, 18.98, 31.97], [0.0, 15.87, 30.81], [1.75, 14.01, 30.5], [-0.0, 1.46, 30.29], [1.75, 17.81, 30.11], [0.0, 15.77, 27.74], [1.75, 3.0, 27.75], [0.0, 0.08, 27.31], [1.75, 17.66, 26.97], [1.75, 14.55, 25.97], [0.0, 2.42, 25.99], [3.49, 18.73, 24.81], [1.75, 16.84, 24.5], [0.0, 13.92, 24.19], [1.75, 1.29, 24.32], [0.0, 12.99, 33.7], [1.75, 9.81, 33.81], [-0.0, 6.91, 33.34], [1.74, 5.11, 32.86], [1.74, 11.66, 32.08], [0.0, 9.28, 31.97], [0.0, 6.17, 30.81], [1.75, 4.31, 30.5], [-0.0, 11.16, 30.29], [1.75, 8.11, 30.11], [0.0, 6.05, 27.81], [1.75, 12.71, 27.73], [0.0, 9.83, 27.45], [1.75, 7.99, 27.13], [1.75, 4.86, 26.03], [0.0, 12.13, 25.98], [3.49, 9.0, 25.03], [1.75, 7.18, 24.66], [3.49, 4.22, 24.18], [1.75, 10.87, 24.35]], "largest_force_eV_per_A": 0.063}, "notes_on_the_results": {"warnings": ["The comparison with measurements ranked the pairs of endings by their works of separation less the learned potential's costs of cutting their faces, and wasn't repeated with this ranking.", "Another pair of endings ties with the first in this ranking, so its values could have come first."], "why_null": "Values of other_endings that aren't known to be sound are left out."}, "run_times": ["structure search with the learned potential PET-MAD and D3 (121 atoms): 172 s on 16 vCPUs (Intel Xeon).", "r²SCAN+rVV10 relaxation of a slab in our DFT code, 7 runs (40 to 121 atoms): 104 to 993 s each on 16 vCPUs (AMD EPYC, Intel Xeon).", "r²SCAN+rVV10 single point of a slab in our DFT code, 7 runs (40 to 121 atoms): 86 to 789 s each on 16 vCPUs (AMD EPYC, Intel Xeon).", "r²SCAN+rVV10 single points of two or three slabs that differ in their far faces, for the ranking, in our DFT code, 2 runs (27 to 36 atoms): 296 to 324 s each on 16 vCPUs (Intel Xeon)."]}